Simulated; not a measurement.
{"formula": "SrSn2O3", "space_group": "Pcca", "property": "lattice thermal conductivity", "of": {"temperature_K": 300}, "method": {"name": "harmonic phonons by finite displacements in r²SCAN+rVV10", "program": "Our DFT code for the forces and phonopy 4.13 for the interpolation, with our own scripts for the force constants and sums", "known_error": "In our tests of r²SCAN, 11 of 136 crystals with a measured structure had an imaginary mode, and in 7 crystals whose lowest mode was at 20i to 73i cm⁻¹, VASP's lay within 9 cm⁻¹ of it."}, "notes": ["Wavevectors q are in the reciprocal axes of the conventional cell.", "The values leave out spin–orbit coupling.", "The remaining notes are on the crystal's structure and ground state.", "The gap in r²SCAN+rVV10 is typically 20 to 30% too narrow, by our tests."], "structure": {"cell": {"a": 5.686, "b": 9.64, "c": 9.831}, "sites": [["Sr", "4d", 0.25, 0, 0.1241], ["Sn", "8f", 0.1326, 0.2878, 0.4097], ["O", "4c", 0, 0.164, 0.25], ["O", "8f", 0.0722, 0.1637, 0.9511]], "relaxed_in": "r²SCAN+rVV10", "starting_structure": "a calculated one from the Open Quantum Materials Database"}, "values": {"conductivity_W_per_m_K": null}, "ground_state": {"method": "r²SCAN+rVV10", "program": "our DFT code", "energy_above_hull_meV_per_atom": 139, "magnetic_order": "none"}, "notes_on_the_results": {"notes": ["No conductivity was calculated, since the Boltzmann equation needs every phonon to be real.", "There are imaginary modes at 1 of the 8 wavevectors that were calculated. The lowest calculated mode is 11i cm⁻¹ at q = (0, 1/2, 0). It has 65% of its kinetic energy on Sn, 23% on Sr and 13% on O, and moves the atoms mostly along c. So the crystal would probably distort at 0 K, unless zero-point motion prevents it. Heat can make such a structure stable, which harmonic phonons can't show."]}, "run_times": {"this_property": ["Our DFT code, r²SCAN+rVV10 single point, 87 runs: from 15 s (24 atoms, 64 k-points) to 85 s (48 atoms, 32 k-points) on 16 vCPUs, summing to 73 min.", "Our DFT code, r²SCAN DFPT permittivity and Born charges with their ground state (24 atoms, 45 k-points, further k-points of its own for the field's response): 31 s on 16 vCPUs (AMD EPYC).", "phonopy, phonon spectrum and thermal properties from given force constants (24 atoms): 4 s on 4 vCPUs (AMD EPYC).", "phonopy, phonon density of states from given force constants (24 atoms): 2 s on 4 vCPUs (AMD EPYC).", "Together these used 20 vCPU-hours."]}}